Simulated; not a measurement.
{"formula": "Ba2IrTaO6", "space_group": "Fm-3m", "property": "elastic stiffness", "method": {"name": "r²SCAN, from the stresses under strains of about 1% with the atoms relaxed, at 0 K", "program": "dft", "known_error": "In our tests of r²SCAN on semiconductors and insulators without moments, the bulk modulus was typically 6% from the measured one (167 crystals), and the shear modulus 4%, mostly too high (57)."}, "notes": ["The constants are the independent ones, in Voigt's notation.", "The first three moduli are a polycrystal's, as Hill's means of Reuss's and Voigt's bounds, and they give the sound speeds and the Debye temperature. The hydrostatic bulk modulus is a single crystal's, in the limit of zero pressure. The minimum conductivity is Cahill's estimate of what vibrations alone would carry in the same solid fully disordered, at high temperature, and isn't the crystal's.", "An elastically stable crystal can still have unstable vibrations.", "The values leave out spin–orbit coupling.", "The remaining notes are on the crystal's structure and ground state.", "In our tests on compounds of Rh, Ir, Pd, Pt or Au with oxygen or a halogen, the gap in r²SCAN was typically 30 to 50% narrower than HSE06's, which may itself be too wide.", "With spin–orbit coupling a gap in r²SCAN is usually too narrow, so it needn't be nearer the real one than the gap without."], "values": {"bulk_modulus_GPa": 188, "shear_modulus_GPa": 96.5, "young_modulus_GPa": 247, "poisson_ratio": 0.28, "elastically_stable": true, "elastic_constants_GPa": {"C11": 367, "C12": 98.7, "C44": 77.2}, "density_g_per_cm3": 9.24, "hydrostatic_bulk_modulus_GPa": 188, "bulk_modulus_bounds_GPa": [188, 188], "shear_modulus_bounds_GPa": [93.0, 100.0], "universal_anisotropy_index": 0.37, "bulk_over_shear_modulus": 1.95, "young_moduli_along_x_y_z_GPa": [325, 325, 325], "linear_compressibilities_along_x_y_z_per_TPa": [1.77, 1.77, 1.77], "longitudinal_sound_speed_km_per_s": 5.86, "transverse_sound_speed_km_per_s": 3.23, "mean_sound_speed_km_per_s": 3.6, "debye_temperature_K": 452, "minimum_lattice_thermal_conductivity_W_per_m_K": 1.2}, "structure": {"cell": {"a": 8.116}, "sites": [["Ba", "8c", 0.25, 0.25, 0.25], ["Ir", "4a", 0, 0, 0], ["Ta", "4b", 0.5, 0.5, 0.5], ["O", "24e", 0.255, 0, 0]], "relaxed_in": "r²SCAN", "starting_structure": "a calculated one from the Alexandria database"}, "ground_state": {"method": "r²SCAN", "program": "dft", "energy_above_hull_meV_per_atom": 16, "magnetic_order": "none"}, "run_times": {"this_property": ["r²SCAN relaxation in a fixed cell for the elastic constants, 2 runs (10 atoms, 5×5×5 k-mesh, 4 steps): 20 s each on 4 vCPUs (AMD EPYC)."]}}